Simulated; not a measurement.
{"formula": "Hf2Mn2In", "space_group": "Cmmm", "property": "electric field gradients and quadrupole couplings", "method": {"name": "r²SCAN", "program": "dft", "known_error": "In our tests on 74 crystals, none a known magnet or with a U, 83 quadrupole couplings lay typically 10% from the measured ones, but small ones can be far off, and in four salts with nearly degenerate d orbitals Fe's Mössbauer splittings were mostly 1.6 to 3 times too large."}, "notes": ["The gradients are for atoms at rest. Vzz is the tensor's principal value of largest size. A coupling is the size of eQVzz/h, for the isotope's tabulated quadrupole moment Q (Stone, IAEA, INDC(NDS)-0833, 2021).", "Spin–orbit coupling is left out, which can move the gradients at and beside Hf and In. In our tests it moved some heavy elements' by next to nothing, and Bi's in Bi₂Se₃ by over half.", "The gradients are those of the magnetic state, whose order, uneven filling of the orbitals or slight distortion can give a site a gradient or an asymmetry that the structure's symmetry forbids. Where it makes a site's atoms differ, the largest is given. An NQR line leaves out the hyperfine field of that order, which would split it.", "The remaining notes are on the crystal's structure and ground state.", "r²SCAN can give a metal moments that are too large, or that the real one lacks, and can choose the wrong order.", "r²SCAN's large moments on Mn made several metals' volumes over 5% too large in our tests."], "caution": "Some of these results are doubtful; see the notes after them.", "values": {"sites": {"Hf": {"Vzz_1e21_V_per_m2": -9.85, "asymmetry": 0.34, "isotope": "177Hf", "quadrupole_coupling_size_MHz": 803, "highest_NQR_line_MHz": 170}, "Mn": {"Vzz_1e21_V_per_m2": -4.59, "asymmetry": 0.87, "isotope": "55Mn", "quadrupole_coupling_size_MHz": 36.6, "highest_NQR_line_MHz": 9.89}, "In": {"Vzz_1e21_V_per_m2": 13.7, "asymmetry": 0.63, "Vzz_axis": "along c", "isotope": "115In", "quadrupole_coupling_size_MHz": 256, "highest_NQR_line_MHz": 41.2}}}, "structure": {"cell": {"a": 4.398, "b": 13.776, "c": 3.134}, "sites": [["Hf", "4i", 0, 0.1305, 0], ["Mn", "4j", 0, 0.3016, 0.5], ["In", "2c", 0.5, 0, 0.5]], "relaxed_in": "r²SCAN", "starting_structure": "a calculated one from the Alexandria database"}, "ground_state": {"method": "r²SCAN", "program": "dft", "energy_above_hull_meV_per_atom": 133, "magnetic_order": "antiferromagnetic"}, "notes_on_the_results": {"notes": ["By Löwdin's projections, In's p orbital along the axis of Vzz holds 0.74 electrons, and the two across it 0.96 each on average. These counts move charge from anions to cations, so they compare only between sites with like neighbours, and to about 0.03 electron. In our tests such counts followed large changes of a gradient, but not always those of about 10%.", "At Hf and Mn, a coarser mesh of k-points may change the gradient by up to a quarter, or by 0.04 × 10²¹ V/m² where it is small.", "Where the asymmetry is near 1, Vzz's sign and axis say little.", "The remaining notes are on the crystal's structure and ground state.", "The crystal's relaxation moved far from the starting structure.", "Another structure of this formula, one built by analogy with a form of Hf₂Ni₂In, in space group P4/mbm, lies 62 meV per atom below the crystal."]}, "run_times": {"this_property": ["r²SCAN single point with electric field gradients, 2 runs (10 atoms, spin-polarised): 46 s (990 k-points) and 76 s (2,080 k-points) on 16 vCPUs (AMD EPYC).", "r²SCAN single point (10 atoms, 468 k-points, spin-polarised): 34 s on 16 vCPUs (AMD EPYC).", "Together these used 42 vCPU-minutes."]}}